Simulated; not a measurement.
{"series": "Rh(C2H4)(acac)* (acac is acetylacetonate, C5H7O2), on the clean faces of conductors", "what_changes": "the face", "about": "These values are gathered from the members' own records, and the series may have further members that aren't given here. A pair of members is compared in the methods that have both. The methods disagree on it if two put it in opposite orders, each by more than any stated margin, and it's otherwise too close to tell if one is within that margin. Signs are counted likewise. A percentage is null where the mean size is within the margin. Agreement between methods doesn't show that they're right.", "quantities": [{"quantity": "the energy of Rh(solid) + 7 CH4(g) + 2 H2O(g) → Rh(C2H4)(acac)* + 10.5 H2(g), in eV", "methods_and_checks": ["Plane-wave PAW DFT. rev-vdW-DF2 made the structures and vibrations, from starts that learned potentials proposed, and r²SCAN+rVV10, optB88-vdW and RPBE are single points on those structures. optB88-vdW is close kin to rev-vdW-DF2, so their agreement shows little, and RPBE has no dispersion, so it binds large fragments too weakly. A star marks what is adsorbed. Each fragment is alone in its cell on a clean face, where a film that grows is crowded and rough. Energies are electronic, with no zero-point energy unless they say so. Against 9 binding energies of H, O and small molecules on Ru, Rh and Ir, derived from measurements, the mean absolute error was 0.33 eV (29% of the mean size) in rev-vdW-DF2, 0.49 (43%) in r²SCAN+rVV10, 0.33 (29%) in optB88-vdW and 0.29 (25%) in RPBE. In rev-vdW-DF2, all of them were too strong. RPBE's error is mostly that of NH₃ and two alkanes, which it binds too weakly or not at all. In rev-vdW-DF2, 7 differences between them of over 0.2 eV (0.61 on average) were 25% off, and 100% had the right sign. So rev-vdW-DF2 missed our pass mark (0.2 eV and 25%, with differences under 50% off and 85% right in sign). Trends between faces are barely tested. No measured case had a halogen, a precursor or a large ligand, or was on Mo or a compound. In all 26 whole reactions that were checked against tabulated enthalpies (of metal halides, carbonyls and RuO₄), all four methods put the way from the gaseous precursor to the film too far uphill, by a mean 1.6 to 1.9 eV a molecule (47% to 57% of the mean size). Their spread doesn't show this error, and how it's shared among the steps is unknown."], "members": [{"member": "Rh(100)", "rev-vdW-DF2": 5.21, "r²SCAN+rVV10": 5.52, "optB88-vdW": 5.03, "RPBE": 8.36}, {"member": "Rh(111)", "rev-vdW-DF2": 6.4, "r²SCAN+rVV10": 6.76, "optB88-vdW": 6.18, "RPBE": 9.63}, {"member": "Rh(211)", "rev-vdW-DF2": 5.11, "r²SCAN+rVV10": 5.46, "optB88-vdW": 4.92, "RPBE": 8.33}], "agreement": {"margin": 0.05, "all methods but RPBE": {"on_each_member's_sign": {"agree": 3, "disagree": 0}, "on_each_pair's_order": {"agree": 3, "disagree": 0}}, "all methods": {"on_each_member's_sign": {"agree": 3, "disagree": 0}, "on_each_pair's_order": {"agree": 2, "disagree": 0, "too_close_to_tell": 1}}, "r²SCAN+rVV10 against rev-vdW-DF2": {"on_each_member's_sign": {"agree": 3, "disagree": 0}, "on_each_pair's_order": {"agree": 3, "disagree": 0}, "mean_difference": 0.34, "mean_absolute_difference_as_percent_of_the_mean_size": 6.1, "mean_absolute_difference_in_changes_between_members_as_percent_of_their_mean_size": 3.9}, "optB88-vdW against rev-vdW-DF2": {"on_each_member's_sign": {"agree": 3, "disagree": 0}, "on_each_pair's_order": {"agree": 3, "disagree": 0}, "mean_difference": -0.197, "mean_absolute_difference_as_percent_of_the_mean_size": 3.5, "mean_absolute_difference_in_changes_between_members_as_percent_of_their_mean_size": 3.1}, "RPBE against rev-vdW-DF2": {"on_each_member's_sign": {"agree": 3, "disagree": 0}, "on_each_pair's_order": {"agree": 2, "disagree": 0, "too_close_to_tell": 1}, "mean_difference": 3.2, "mean_absolute_difference_as_percent_of_the_mean_size": 57.4, "mean_absolute_difference_in_changes_between_members_as_percent_of_their_mean_size": 6.2}}}]}